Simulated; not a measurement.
{"formula": "Ca5Si4", "space_group": "C2/m", "property": "optical response and colour of a metal", "method": {"name": "r²SCAN", "program": "dft", "known_error": "In our tests on 21 metals, its reflectance near 633 nm missed the measured one by 4 percentage points in the median, but by 19 to 28 in copper, TiN and AuAl₂, and in an earlier test by 38 in VN."}, "notes": ["The spectrum is that of independent particles, without local fields or spin–orbit coupling. The free electrons' damping isn't calculated, but taken as 0.1 eV. The transitions between bands are smeared by 0.1 eV, and their lifetimes, which would smooth peaks and dips, are left out.", "A reflectance is a flat surface's at normal incidence, and the colour is that of its mirror reflection in daylight. They and ε are means over polarisations. The film is free-standing and has that mean ε, and the sunlight is AM1.5G. The sphere is far smaller than the wavelength, and a value for a range is a mean over photon energy.", "The lowest plasmon is taken as the first energy at which ε₁ rises through zero with an ε₂ under 2, or under 5 if that zero is sharp. The strongest peak of energy loss can lie far higher. Over 8 eV ε₁ often grazes zero, so the plasmon can be many eV wide, and another zero could have counted. Its energy hasn't been tested against measurement."], "values": {"unscreened_plasma_energy_of_free_electrons_eV": 1.7, "least_unscreened_plasma_energy_over_polarisations_eV": 1.06, "polarisation_of_plasmon_and_onset": "in the direction in which the crystal conducts best", "lowest_plasmon_eV": 13.22, "interband_onset_eV": null, "reflectance_percent": {"450 nm": 46, "550 nm": 46, "633 nm": 40, "650 nm": 40}, "permittivity_at_633_nm": {"ε1": 13, "ε2": 12}, "interband_ε2": {"0.5 eV": 12, "0.75 eV": 11, "1 eV": 7.7, "1.25 eV": 6.7, "1.5 eV": 9.5, "2 eV": 12, "3 eV": 13, "5 eV": 6.1}, "colour_CIELAB": {"L*": 73, "a*": -4, "b*": -1, "C*": 4}, "sunlight_absorbed_by_an_opaque_piece_percent": 59, "daylight_through_a_10_nm_film_percent": 26, "width_of_hyperbolic_range_eV": 0.0, "absorption_of_a_small_sphere_in_water_um2_per_um3": {"400 to 700 nm": 11, "700 to 1350 nm": 4.5}, "mean_interband_ε2_from_800_to_2500_nm": 9.1}, "structure": {"cell": {"a": 10.653, "b": 4.576, "c": 9.902, "beta": 111.62}, "sites": [["Ca", "2a", 0, 0, 0], ["Ca", "4i", 0.1025, 0, 0.3967], ["Ca", "4i", 0.2419, 0, 0.823], ["Si", "4i", 0.3953, 0, 0.3907], ["Si", "4i", 0.4517, 0, 0.1736]], "relaxed_in": "r²SCAN", "starting_structure": "a calculated one from the Alexandria database"}, "ground_state": {"method": "r²SCAN", "program": "dft", "energy_above_hull_meV_per_atom": 32, "magnetic_order": "none"}, "notes_on_the_results": {"notes": ["The free electrons' plasma energy is 1.70 eV (2.2 along b, 1.6 at 8° from a and 1.1 nearly perpendicular to the ab plane). The plasmon is given for light polarised in the direction in which the crystal conducts best. That polarisation's ε₁ first rises through zero at 0.94 eV, but with an ε₂ of 7.6 that is too damped to count as a plasmon. The lowest zero that is sharp, or has little loss, is the plasmon at 13.22 eV.", "Up to 8 eV, the mean ε₂ of the transitions between bands has a local peak of 18 at 2.3 eV. For light polarised in the direction in which the crystal conducts best, the ε₂ of the transitions between bands is already over 1 at 0.3 eV, the lowest energy that is looked at, so no onset is given. A clear window, in which it stays under 1 just above the plasmon, is looked for only where the plasmon lies under 5 eV.", "At 633 nm, by axis, ε is 10 + 5.6i along b, 11 + 15i at 5° from c and 18 + 14i nearly perpendicular to the bc plane. Depending on the polarisation, the reflectance runs from 31 to 45%, a contrast of 14 points.", "Between 0.5 and 5 eV, a small sphere of it in water absorbs with its most prominent peak at 0.98 eV, where its cross-section for each volume is 6.0 μm² per μm³ and ε is 0.59 + 7.0i for the polarisation that absorbs most. By 5 eV that cross-section has risen further, to 79. The sphere's plasmon needs ε₁ near −3.5 and a small ε₂.", "From 2.41 eV to 4.69 eV, ε₁ is negative for one polarisation and positive for another, and that is the widest of several such stretches. But to count as hyperbolic it has to be larger in size than ε₂ in both, and no such range is 0.05 eV wide. Within that stretch it comes nearest at 2.92 eV, where ε is −4.8 + 15i at 5° from c and 6.2 + 12i along b."]}, "run_times": {"this_property": ["r²SCAN single point with independent-particle optics (9 atoms, 288 k-points, 144-point k-mesh for the optics, 122 bands, k·p interpolation between the k-points): 75 s on 4 vCPUs (AMD EPYC)."]}}